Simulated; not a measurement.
{"formula": "Ti2Nb2In", "space_group": "C2/m", "property": "orbital make-up of the electronic states", "method": {"name": "r²SCAN, with Löwdin's projections of the states", "program": "our DFT code", "known_error": "In our tests on 61 crystals, our DFT code and VASP agreed within 0.05 eV on a centre and 1 point on a share nine times in ten, but another choice of orbitals often changes a share by 10 to 60% of itself, and typically moves a centre by 0.1 eV, or by 0.3 for an early metal's d and 0.7 for a metal's p."}, "notes": ["Our DFT code projects the states on free atoms' orbitals, made orthogonal by Löwdin's method, and our own script averages over energy, so counts and shares are approximate.", "A shell's centre is the mean energy of the middle 80% of its filled states, over all its element's atoms, and its marks are the means around their 10% and 90% points. Its count includes its share of the bonds, so a formally empty shell has one too.", "Energies are from the Fermi level, and states are counted down to −17 eV. A shell may have gaps between its marks, so its centre is a mean and needn't be a level. Weight in a distant band can pull a mark far out, and the centre too.", "Densities of states are of both spins, and are converged to about 5%, except beside narrow peaks and in dips. Those at the Fermi level are averaged over about 0.1 eV, so beside a steep edge they take in its tail.", "The rest of the states lies in shells that aren't named, such as most elements' outer s, or in no orbital, as between the atoms. Most metals' empty p shells aren't projected on, so their neighbours' counts and shares take in part of that weight.", "These states are calculated without spin–orbit coupling, which would split In 5p.", "The remaining notes are on the crystal's structure and ground state.", "r²SCAN can give a metal moments that are too large, or that the real one lacks, and can choose the wrong order."], "values": {"filled_shells": {"Ti 3d": {"electrons_per_atom": 2.8, "centre_eV": -1.26, "lower_mark_eV": -3.0, "upper_mark_eV": -0.2}, "Nb 4d": {"electrons_per_atom": 4.3, "centre_eV": -1.65, "lower_mark_eV": -3.1, "upper_mark_eV": -0.4}, "In 5s": {"electrons_per_atom": 1.1, "centre_eV": -6.28, "lower_mark_eV": -8.2, "upper_mark_eV": -2.5}, "In 5p": {"electrons_per_atom": 2.6, "centre_eV": -2.74, "lower_mark_eV": -5.9, "upper_mark_eV": -0.7}}, "states_at_the_fermi_level_per_eV_per_atom": 0.82, "mean_states_per_eV_per_atom_in_ranges_from_the_fermi_level": {"−1.5 to 0 eV": 1.22, "−0.3 to 0 eV": 1.21, "0 to 0.3 eV": 0.66, "0 to 1.5 eV": 0.82}, "shares_at_the_fermi_level_percent": {"Ti 3d": 48, "Nb 4d": 38, "In 5p": 5, "the rest": 10}, "states_at_the_fermi_level_per_eV_per_atom_of_its_element": {"Ti 3d": 0.97, "Nb 4d": 0.77, "In 5s": 0.016, "In 5p": 0.19}}, "structure": {"cell": {"a": 13.995, "b": 4.613, "c": 2.887, "beta": 97.05}, "sites": [["Ti", "4i", 0.3963, 0, 0.5369], ["Nb", "4i", 0.2066, 0, 0.8351], ["In", "2a", 0, 0, 0]], "relaxed_in": "r²SCAN", "starting_structure": "a calculated one from the Alexandria database"}, "ground_state": {"method": "r²SCAN", "program": "our DFT code", "energy_above_hull_meV_per_atom": 66, "magnetic_order": "ferromagnetic"}, "notes_on_the_results": {"notes": ["Within 1.5 eV of the Fermi level the density of states, per eV and atom and averaged over about 0.1 eV, is highest (1.49) at −1.10 eV. Within 1.5 eV of the Fermi level it is lowest (0.64) at +0.15 eV."]}, "run_times": {"this_property": ["Our DFT code, r²SCAN single point with density of states (5 atoms, 768 k-points, 5,175-point k-mesh for the density of states, spin-polarised): 81 s on 16 vCPUs (Intel Xeon)."]}}